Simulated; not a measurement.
{"material": "amorphous Hf₆₀Sc₃₀Al₁₀ oxynitride with 31% N", "family": "amorphous high-κ oxides", "design": {"base": "Hf", "second": "Al", "second_percent": 10, "third": "Sc", "third_percent": 30, "fourth": null, "fourth_percent": 0, "nitrogen": 31}, "nominal_atomic_percent": {"Al": 3.91, "Hf": 23.45, "N": 18.88, "O": 42.03, "Sc": 11.73}, "method": "One cell of this glass, which learned potentials quenched from the melt and DFT then relaxed. One cell's values scatter about the glass's. Springs kept the hot anions from pairing. So fast a quench leaves more disorder than a real glass has, and the composition may really crystallise or unmix. VASP then calculated the cells in r²SCAN+rVV10 at one k-point, without spin. A cell counts as relaxed if no force is over 0.15 eV/Å. A learned potential proposes how the ions follow a strain or a field, and directions in which it slides are pinned. That can leave one cell's modulus a fifth too high. The moduli are Voigt's averages, an upper bound. Neighbours are counted within 1.32 times the cation's usual distance to its three nearest anions, and their means are over the cations. The mean bond length averages each kind of bond's median. The formation energy is from the elements' crystals and molecules, whose runs had their own cutoff and k-meshes, with no correction. The electrons' responses are plain r²SCAN's. The spectrum is of independent electrons on a finer mesh, with the empty bands raised by HSE06's shift. Tauc's line is fitted where α is 30,000 to 200,000 per cm, and no gap is given where it ends well below the cells' lowest transitions. The index is at 633 nm, from ε∞ in a finite field, with that spectrum's dispersion.", "check_against_measurements": {"summary": "Against measurements on dense films and bulk glasses of oxides and oxynitrides, this method's mean error, and its root-mean-square error in a change, were: density 1% low and 5% (45 cases); Young's modulus 18% low and 21% (29 cases); index 1% high and 3% (34 cases); dielectric constant κ 3% low and 37% (76 cases); Tauc gap 13% low and 23% (31 cases, and 1 with no value). Over amorphous materials of all sorts, they were 1% high and 2% for 50 bond lengths, and 1% high and 13% for 53 coordination numbers. No formation energy or thermal conductivity was compared.", "properties": {"density": {"bar": "met", "least_change_taken_as_resolved": "12%"}, "Young's modulus": {"bar": "missed, with an error in a change of 21% (23% among films), against a bar of 11% and 64% for predicting no change", "least_change_taken_as_resolved": "26%"}, "refractive index": {"bar": "missed, with an error in a change of 4.1% among films, against a bar of 3.5% and 19% for predicting no change", "least_change_taken_as_resolved": "7%"}, "dielectric constant κ": {"bar": "missed, with an error in a change of 37% (45% among films), against a bar of 15% and 90% for predicting no change", "least_change_taken_as_resolved": "57%"}, "Tauc gap": {"bar": "missed, with an error in a change of 23%, against a bar of 9% and 39% for predicting no change", "least_change_taken_as_resolved": "26%"}, "mean bond length": {"bar": "missed, with an error in a change of 2.7% among films, against a bar of 2% and 22% for predicting no change", "least_change_taken_as_resolved": "4%"}, "mean coordination number": {"bar": "missed, with an error in a change of 13% (15% among films), against a bar of 10% and 69% for predicting no change", "least_change_taken_as_resolved": "17%"}}}, "atoms_in_the_cell": {"Al": 5, "Hf": 23, "N": 19, "O": 43, "Sc": 12}, "density_g_per_cm3": 7.495, "youngs_modulus_gpa": 160.906, "mean_coordination": 5.675, "mean_bond_length_angstrom": 2.109, "formation_energy_ev_per_atom": -3.033, "static_dielectric_constant": 21.421, "refractive_index": 2.27, "tauc_gap_ev": 3.767, "bulk_modulus_gpa": 140.766, "shear_modulus_gpa": 61.439, "electronic_dielectric_constant": 4.907, "hse06_gap_between_levels_at_gamma_ev": 3.979, "failures": [], "structure_from_the_learned_potential": {"cubic_cell_side_angstrom": 10.809, "positions_angstrom": {"Al": [[0.697, 2.837, 4.191], [3.928, 8.76, 2.014], [7.871, 5.012, 4.64], [2.923, 8.295, 9.97], [5.262, 9.955, 10.211]], "Hf": [[2.337, 0.173, 4.507], [1.045, 2.72, 8.588], [9.417, 4.959, 9.566], [8.216, 2.765, 7.235], [2.602, 10.393, 7.835], [7.033, 8.734, 2.532], [1.395, 3.25, 0.926], [5.794, 4.821, 8.595], [5.017, 1.794, 7.433], [9.887, 0.037, 3.16], [5.133, 0.507, 2.3], [6.865, 5.038, 1.26], [5.431, 9.779, 5.146], [7.201, 1.62, 4.417], [10.153, 0.416, 9.801], [10.051, 0.302, 6.368], [3.895, 5.745, 0.951], [7.694, 7.35, 6.327], [3.543, 1.842, 10.129], [9.241, 2.768, 1.234], [0.776, 5.447, 3.069], [1.668, 10.809, 1.243], [3.736, 3.297, 3.128]], "N": [[10.752, 3.565, 2.566], [1.796, 8.71, 8.537], [8.129, 0.905, 6.117], [6.491, 8.953, 6.77], [10.149, 1.709, 7.945], [2.36, 4.73, 2.054], [9.007, 9.126, 2.392], [10.584, 3.309, 10.311], [2.46, 3.643, 10.003], [4.694, 8.338, 9.413], [3.92, 10.056, 3.415], [5.676, 5.664, 10.463], [3.682, 9.61, 6.291], [2.927, 9.387, 0.621], [6.649, 10.604, 3.487], [4.455, 7.074, 2.357], [2.427, 2.159, 4.286], [2.864, 1.74, 1.353], [1.066, 10.262, 3.089]], "O": [[4.123, 4.591, 4.561], [1.473, 4.177, 7.37], [6.928, 5.274, 3.22], [5.441, 2.192, 3.352], [5.039, 2.946, 9.325], [7.418, 7.247, 1.148], [4.029, 5.517, 7.835], [2.59, 6.635, 10.485], [8.136, 3.383, 5.177], [9.531, 9.952, 8.153], [8.838, 4.853, 0.726], [6.832, 1.319, 8.312], [4.369, 0.213, 8.909], [3.903, 7.017, 5.584], [6.683, 5.769, 5.704], [10.656, 1.024, 1.163], [8.556, 1.249, 10.577], [5.307, 0.904, 0.253], [9.733, 9.638, 4.896], [6.675, 6.645, 8.058], [1.693, 6.526, 6.878], [9.174, 6.221, 4.778], [6.082, 3.404, 6.981], [10.501, 6.811, 2.126], [6.578, 7.995, 4.335], [10.619, 1.426, 4.739], [0.882, 4.51, 4.921], [6.991, 9.627, 9.762], [9.602, 7.407, 7.003], [7.639, 3.796, 9.134], [10.478, 9.318, 10.541], [9.382, 4.47, 7.467], [0.217, 6.043, 8.983], [7.206, 3.035, 1.131], [2.919, 1.844, 7.795], [4.945, 4.204, 1.706], [8.611, 1.631, 2.912], [5.434, 0.933, 5.694], [5.545, 9.428, 1.249], [1.081, 7.19, 4.363], [1.508, 0.816, 9.751], [1.263, 10.446, 6.248], [8.855, 7.058, 9.779]], "Sc": [[10.52, 8.087, 8.724], [9.452, 7.839, 0.808], [5.229, 6.279, 4.151], [4.802, 7.757, 7.493], [2.182, 8.085, 5.834], [2.154, 5.545, 8.868], [10.692, 5.641, 6.506], [7.498, 10.279, 7.941], [2.917, 5.093, 6.066], [6.693, 7.529, 9.978], [6.786, 2.104, 10.239], [10.096, 7.925, 3.889]]}}, "structure_relaxed_by_dft": {"cubic_cell_side_angstrom": 10.83, "positions_angstrom": {"Al": [[0.635, 2.89, 4.185], [3.892, 8.725, 2.096], [7.92, 5.022, 4.664], [2.953, 8.291, 10.018], [5.296, 9.969, 10.253]], "Hf": [[2.146, 0.22, 4.345], [1.109, 2.728, 8.557], [9.449, 4.967, 9.557], [8.243, 2.777, 7.224], [2.637, 10.376, 7.836], [6.998, 8.755, 2.561], [1.349, 3.122, 0.959], [5.832, 4.822, 8.614], [5.035, 1.806, 7.481], [9.821, 0.058, 3.158], [5.003, 0.471, 2.301], [6.879, 5.097, 1.27], [5.438, 9.775, 5.206], [7.141, 1.625, 4.413], [10.156, 0.576, 9.788], [10.078, 0.269, 6.379], [3.887, 5.735, 0.958], [7.746, 7.341, 6.365], [3.549, 1.808, 10.186], [9.218, 2.827, 1.239], [0.779, 5.477, 3.043], [1.471, 10.618, 1.035], [3.737, 3.331, 3.125]], "N": [[10.717, 3.628, 2.577], [1.779, 8.775, 8.658], [8.182, 0.913, 6.106], [6.564, 8.95, 6.812], [10.191, 1.736, 7.918], [2.348, 4.672, 2.031], [8.969, 9.157, 2.419], [10.572, 3.3, 10.272], [2.441, 3.608, 10.032], [4.727, 8.343, 9.473], [3.836, 10.005, 3.534], [5.693, 5.682, 10.477], [3.824, 9.442, 6.5], [2.914, 9.308, 0.691], [6.593, 10.625, 3.492], [4.465, 7.037, 2.384], [2.349, 2.199, 4.161], [2.859, 1.613, 1.331], [0.937, 10.234, 2.953]], "O": [[4.158, 4.552, 4.598], [1.525, 4.209, 7.357], [6.986, 5.293, 3.24], [5.381, 2.145, 3.351], [5.048, 2.95, 9.351], [7.438, 7.289, 1.141], [4.06, 5.522, 7.86], [2.599, 6.624, 10.498], [8.134, 3.378, 5.18], [9.582, 10.013, 8.23], [8.834, 4.892, 0.678], [6.859, 1.323, 8.33], [4.366, 0.205, 8.964], [3.956, 6.968, 5.564], [6.722, 5.767, 5.729], [10.699, 1.225, 1.16], [8.543, 1.276, 10.621], [5.338, 0.881, 0.275], [9.732, 9.664, 4.898], [6.764, 6.624, 8.107], [1.747, 6.599, 6.871], [9.199, 6.265, 4.818], [6.091, 3.403, 6.99], [10.536, 6.875, 2.105], [6.564, 8.011, 4.365], [10.708, 1.372, 4.724], [0.852, 4.554, 4.918], [7.02, 9.647, 9.813], [9.672, 7.481, 7.017], [7.672, 3.794, 9.124], [10.646, 9.554, 10.726], [9.394, 4.509, 7.445], [0.231, 6.042, 8.914], [7.191, 3.089, 1.115], [2.928, 1.808, 7.764], [4.973, 4.237, 1.737], [8.575, 1.666, 2.92], [5.468, 0.898, 5.759], [5.487, 9.441, 1.298], [1.097, 7.212, 4.339], [1.511, 0.848, 9.748], [1.351, 10.389, 6.17], [8.967, 7.17, 9.82]], "Sc": [[10.571, 8.129, 8.739], [9.489, 7.948, 0.833], [5.279, 6.239, 4.167], [4.835, 7.778, 7.529], [2.289, 8.095, 5.746], [2.182, 5.547, 8.887], [10.754, 5.694, 6.536], [7.53, 10.302, 7.981], [2.968, 5.13, 6.092], [6.744, 7.543, 9.998], [6.782, 2.128, 10.271], [10.127, 7.963, 3.893]]}}, "run_times": ["melt and quench on the learned potential PET-MAD-S 1.6 (with VASP's single points, to correct its pressure), 6 runs (97 to 102 atoms): 6,272 to 10,957 s each on 4 vCPUs (AMD EPYC).", "r²SCAN+rVV10 relaxation in VASP, 6 runs (97 to 102 atoms): 461 to 1,361 s each on 16 vCPUs (AMD EPYC, Intel Xeon).", "r²SCAN response to a field in VASP, 4 runs (97 to 102 atoms): 1,073 to 2,020 s each on 16 vCPUs (AMD EPYC, Intel Xeon).", "r²SCAN+rVV10 force constants in VASP, 4 runs (97 to 102 atoms): 679 to 1,096 s each on 16 vCPUs (AMD EPYC).", "r²SCAN+rVV10 elastic constants in VASP, 6 runs (97 to 102 atoms): 967 to 1,758 s each on 16 vCPUs (AMD EPYC, Intel Xeon).", "HSE06 levels in VASP, 4 runs (97 to 102 atoms): 186 to 407 s each on 16 vCPUs (Intel Xeon).", "r²SCAN optical spectrum in VASP, 4 runs (97 to 102 atoms): 547 to 1,031 s each on 16 vCPUs (AMD EPYC, Intel Xeon)."]}